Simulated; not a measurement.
{"formula": "Cu2CdSiS4", "space_group": "Pmn2_1", "property": "relaxed structure and ground state", "method": {"name": "LDA", "program": "dft", "in_general": "The crystal is relaxed with density functional theory in a plane-wave PAW code, using LDA, the local density approximation, with spin. DFT starts from a learned potential's guess (PET-MAD or PET-OMat) where that lies near the starting structure, and from the starting structure too where the guess goes far. A few collinear magnetic orders are tried wherever a moment survives, and the relaxation keeps the starting symmetry unless such an order lowers it. All this is at 0 K, for perfectly ordered crystals, without zero-point energy, spin–orbit coupling, a Hubbard U or long-range dispersion forces.", "caveats": ["Its PAW files were made for PBE, and in tests two programs' LDA formation energies typically differed by 0.01 eV per atom, and by 0.02 in oxides."]}, "values": {"volume_Å3_per_atom": 18.09, "density_g_per_cm3": 4.54, "formation_energy_eV_per_atom": -0.574, "band_gap_eV": 1.15, "least_direct_gap_eV": 1.15, "magnetic_order": "none"}, "structure": {"cell": {"a": 7.463, "b": 6.326, "c": 6.131}, "sites": [["Cu", "4b", 0.2484, 0.1741, 0], ["Cd", "2a", 0, 0.347, 0.498], ["Si", "2a", 0, 0.6798, 0.9934], ["S", "2a", 0, 0.3529, 0.9036], ["S", "2a", 0, 0.7091, 0.3412], ["S", "4b", 0.2268, 0.8432, 0.8634]], "relaxed_in": "LDA", "starting_structure": "a calculated one from the Materials Project", "before_relaxation": {"space_group": "Pmn2_1", "cell": {"a": 7.661, "b": 6.495, "c": 6.284}, "sites": [["Cu", "4b", 0.2482, 0.1756, 0], ["Cd", "2a", 0, 0.349, 0.497], ["Si", "2a", 0, 0.6812, 0.993], ["S", "2a", 0, 0.3594, 0.9047], ["S", "2a", 0, 0.7099, 0.3356], ["S", "4b", 0.2239, 0.8411, 0.8655]]}}, "notes_on_the_results": {"notes": ["Relaxed Cu₂CdSiS₄: space group Pmn2_1, 16 atoms in the primitive cell, 18.09 Å³ per atom, 4.54 g/cm³", "Neighbours: Cu has 4 S (2 at 2.24, 1 at 2.25 and 1 at 2.26 Å) [CuS₄ tetrahedron, angles 102 to 114°]. Cd has 4 S (1 at 2.48, 1 at 2.49 and 2 at 2.51 Å) [CdS₄ tetrahedron]. Si has 4 S at 2.14 Å [SiS₄ tetrahedron, angles 105 to 112°]. S1 has 1 Si at 2.14 Å, 2 Cu at 2.25 Å and 1 Cd at 2.49 Å. S2 has 1 Si at 2.14 Å, 2 Cu at 2.24 Å and 1 Cd at 2.48 Å. S3 has 1 Si at 2.14 Å, 2 Cu at 2.24 and 2.26 Å and 1 Cd at 2.51 Å. The shortest Cu–Cd distance is 3.56 Å, Cu–Si 3.64 Å, Cd–Si 3.70 Å and Cu–Cu 3.71 Å.", "Formation energy: −0.574 eV per atom, from fcc Cu (space group Fm-3m), hcp Cd (space group P6_3/mmc), Si (space group Fd-3m) and orthorhombic S₈ (space group Fddd).", "Magnetism: no moments survive from a start with parallel spins.", "Band gap (LDA): 1.15 eV, direct, at Γ."]}, "run_times": {"this_calculation": ["LDA single point, 2 runs (16 atoms): 15 s (36 k-points, spin-polarised) and 23 s (150 k-points) on 4 vCPUs (AMD EPYC).", "LDA relaxation (16 atoms, 36 k-points, 5 steps): 24 s on 4 vCPUs (AMD EPYC).", "LDA single point with band energies, 2 runs (16 atoms, 36 k-points): 10 s (bands at 4 k-points) and 27 s (bands at 72 k-points) on 4 vCPUs (AMD EPYC).", "Together these used 6.6 vCPU-minutes."]}}